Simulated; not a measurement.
{"formula": "Y3Au7Ga4", "space_group": "C2/m", "property": "Mössbauer parameters", "of": {"nucleus": "197Au"}, "method": {"name": "r²SCAN", "program": "dft", "known_error": "Those of linear gold(I) were 11 to 38% too small, and those of square-planar gold(III) up to 1.9 mm/s off, most of all where the measured one is near zero."}, "notes": ["Spin–orbit coupling is left out, which can move the gradients at and beside Au. In our tests it moved some heavy elements' by next to nothing, and Bi's in Bi₂Se₃ by over half.", "Where the asymmetry is near 1, the signs and Vzz's axis say little.", "The line was fitted to shifts from −1.47 to +2.45 mm/s, so one outside that range may be further off."], "caution": "Some of these results are doubtful; see the notes after them.", "structure": {"cell": {"a": 16.202, "b": 4.34, "c": 9.359, "beta": 124.33}, "sites": [["Y", "2a", 0, 0, 0], ["Y", "4i", 0.3184, 0, 0.3247], ["Au", "2c", 0, 0, 0.5], ["Au", "4i", 0.1407, 0, 0.4021], ["Au", "4i", 0.3146, 0, 0.9548], ["Au", "4i", 0.4997, 0, 0.7309], ["Ga", "4i", 0.1246, 0, 0.8413], ["Ga", "4i", 0.324, 0, 0.6947]], "relaxed_in": "r²SCAN", "starting_structure": "a calculated one from the Alexandria database"}, "values": {"sites": {"Au1": {"isomer_shift_mm_per_s": null, "quadrupole_splitting_mm_per_s": -1.46, "Vzz_1e21_V_per_m2": -12.5, "asymmetry": 0.8, "Vzz_axis": "at 30° to its shortest bond (to Ga)"}, "Au2": {"isomer_shift_mm_per_s": null, "quadrupole_splitting_mm_per_s": 0.92, "Vzz_1e21_V_per_m2": 7.8, "asymmetry": 0.85, "Vzz_axis": "at 81° to its shortest bond (to Ga)"}, "Au3": {"isomer_shift_mm_per_s": null, "quadrupole_splitting_mm_per_s": -1.77, "Vzz_1e21_V_per_m2": -16.7, "asymmetry": 0.08, "Vzz_axis": "at 53° to its shortest bond (to Ga)"}, "Au4": {"isomer_shift_mm_per_s": null, "quadrupole_splitting_mm_per_s": -1.77, "Vzz_1e21_V_per_m2": -14.8, "asymmetry": 0.9, "Vzz_axis": "at 34° to its shortest bond (to Ga)"}}}, "ground_state": {"method": "r²SCAN", "program": "dft", "energy_above_hull_meV_per_atom": 14, "magnetic_order": "none"}, "notes_on_the_results": {"notes": ["The parameters are for atoms at rest. Velocities are for the γ ray of 77.3 keV. The splitting has the sign of eQVzz, for the ground level's tabulated quadrupole moment Q of +547 mb (Stone, IAEA, INDC(NDS)-0833, 2021). A site's number counts its element's sites in the structure's order.", "At Au1 the isomer shift comes out as +2.52 mm/s.", "At Au1, a coarser mesh of k-points changes the quadrupole splitting by 0.08 mm/s.", "At Au2 the isomer shift comes out as +3.77 mm/s.", "At Au2, a coarser mesh of k-points changes the quadrupole splitting by 0.04 mm/s.", "At Au3 the isomer shift comes out as +3.51 mm/s.", "At Au4 the isomer shift comes out as +2.04 mm/s.", "By Löwdin's projections in the DFT code, Au1's d orbitals hold 9.63 electrons, and dxy + dx²−y² − (dxz + dyz)/2 − dz² is +0.07, with z along the axis of Vzz; Au3's d orbitals hold 9.58 electrons, and dxy + dx²−y² − (dxz + dyz)/2 − dz² is +0.03, with z along the axis of Vzz; Au4's d orbitals hold 9.62 electrons, and dxy + dx²−y² − (dxz + dyz)/2 − dz² is +0.03, with z along the axis of Vzz. These counts move charge from anions to cations, so they compare only between sites with like neighbours, and to about 0.03 electron. A positive imbalance makes Vzz more positive, but uneven p orbitals, which aren't counted, often outweigh it.", "The isomer shift is against a source in Pt, from the density at the nucleus by a straight line that is fitted to the measured shifts of 12 sites. It misses those by nearly a fifth of their range, so the shift isn't given as a value."]}, "run_times": {"this_property": ["r²SCAN single point with electric field gradients (14 atoms, 675 k-points): 60 s on 16 vCPUs (Intel Xeon).", "r²SCAN single point with electric field gradients on a coarser k-mesh as a check (14 atoms, 324 k-points): 2.2 min on 4 vCPUs (Intel Xeon).", "r²SCAN single point (14 atoms, 324 k-points): 25 s on 16 vCPUs (AMD EPYC).", "Together these used 31 vCPU-minutes."]}}